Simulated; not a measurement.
{"formula": "K2HoYTe4", "space_group": "P2/m", "property": "relaxed structure and formation energy", "method": {"name": "r²SCAN+rVV10", "program": "our DFT code"}, "notes": ["A learned potential took the relaxation's first steps, and DFT finished it. No distortion of lower symmetry was looked for, except any that an order of spins or orbitals brings, so the crystal may be unstable against one.", "The values with spin–orbit coupling rest on a further run, with no atom moved. All the others leave it out. In our tests on six compounds, our DFT code and VASP differed by 0.01 eV per atom on average in the coupling's effect on the formation energy.", "The hull is built from a list of measured and predicted phases of these elements, in the same method. Most of those were relaxed by a learned potential and then loosely by DFT, which in a few left the potential's cell as it was.", "A label such as K1 counts that element's sites, in the structure's order.", "The formation energy is relative to bcc K, hcp Ho (taken without spin, though weak 5d moments would lower that metal by about 20 meV per atom in r²SCAN with 4f frozen), hcp Y (ferromagnetic in r²SCAN+rVV10, unlike the real metal; the moments lower that metal by about 40 meV per Y atom) and trigonal Te.", "Our list of phases has no other structure of this formula, so none was compared.", "Ho is calculated as trivalent, with its 4f electrons held in the core, so their moment and levels are left out. Its PAW file is pslibrary's, regenerated with an added f projector that was set by agreement with VASP.", "Holding 4f in the core leaves false steps in formation energy from one lanthanide to the next. The energy above the hull mostly cancels these steps. A frozen 4f shell overstates the lanthanides' contraction. In our r²SCAN tests against measured cells, insulators' volumes were typically 2% too large with Pr or Nd and 1 to 2% too small with Dy to Tm, against 0.5% too large with Y, La or Lu.", "The gap in r²SCAN+rVV10 is typically 20 to 30% too narrow, by our tests.", "With spin–orbit coupling a gap in r²SCAN+rVV10 is usually too narrow, so it needn't be nearer the real one than the gap without.", "Its values with spin–orbit coupling are our DFT code's without it, plus the changes that VASP finds in r²SCAN, since our DFT code can't add it with our PAW files that hold 4f electrons in the core."], "values": {"formation_energy_eV_per_atom": -1.657, "energy_above_hull_meV_per_atom": 0, "band_gap_eV": 1.58, "gap_is_direct": true, "least_direct_gap_eV": 1.58, "density_g_per_cm3": 5.04, "volume_Å3_per_atom": 34.73, "magnetic_order_without_4f_moments": "none", "formation_energy_with_spin_orbit_eV_per_atom": -1.643, "band_gap_with_spin_orbit_eV": 1.28, "least_direct_gap_with_spin_orbit_eV": 1.28, "dimensions_of_bonding": 3, "is_polar": false, "nearest_neighbours_Å": {"Ho–Te": 3.08, "Y–Te": 3.09, "K–Te": 3.47}, "neighbours": {"K1": "6 Te at 3.47 Å [KTe₆ octahedron, angles 79 to 101°]", "K2": "6 Te at 3.48 Å [KTe₆ octahedron, angles 79 to 101°]", "Ho": "6 Te at 3.08 Å [HoTe₆ octahedron]", "Y": "6 Te at 3.09 Å [YTe₆ octahedron]", "Te1": "2 Ho at 3.08 Å, 1 Y at 3.09 Å and 3 K (1 at 3.47 and 2 at 3.48 Å)", "Te2": "1 Ho at 3.08 Å, 2 Y at 3.09 Å and 3 K (2 at 3.47 and 1 at 3.48 Å)"}, "lowest_mixture_of_other_formulas": [{"formula": "KHoTe2", "space_group": "R-3m", "share_of_atoms": 0.5, "formation_energy_eV_per_atom": -1.648, "structure_is_by_analogy": true}, {"formula": "KYTe2", "space_group": "R-3m", "share_of_atoms": 0.5, "formation_energy_eV_per_atom": -1.666, "structure_is_from": "the Materials Project"}], "energy_above_that_mixture_meV_per_atom": 0}, "structure": {"cell": {"a": 7.709, "b": 4.45, "c": 8.496, "beta": 107.62}, "sites": [["K", "1a", 0, 0, 0], ["K", "1e", 0.5, 0.5, 0], ["Ho", "1f", 0, 0.5, 0.5], ["Y", "1g", 0.5, 0, 0.5], ["Te", "2m", 0.2355, 0, 0.7107], ["Te", "2n", 0.2612, 0.5, 0.2884]], "relaxed_in": "r²SCAN+rVV10", "before_relaxation": {"source": "a calculated one from the Alexandria database", "space_group": "P2/m", "cell": {"a": 7.775, "b": 4.49, "c": 8.639, "beta": 107.45}, "sites": [["K", "1a", 0, 0, 0], ["K", "1e", 0.5, 0.5, 0], ["Ho", "1f", 0, 0.5, 0.5], ["Y", "1g", 0.5, 0, 0.5], ["Te", "2m", 0.2347, 0, 0.708], ["Te", "2n", 0.2628, 0.5, 0.2914]]}}, "notes_on_the_results": {"notes": ["Through its 6 Te, Ho shares edges with 2 Ho and 4 Y. Through its 6 Te, Y shares edges with 4 Ho and 2 Y. That count leaves out K.", "No moments survive from a start with parallel spins.", "The band gap is direct, at Γ. The conduction bands are as low at the zone-boundary point k = (0.5, 0.5, −0.5), to within 0.01 eV. Here k is in the reciprocal axes of the conventional cell.", "In VASP's r²SCAN, the gap with spin–orbit coupling is 1.31 eV, against 1.62 eV without it. Its band edges weren't searched for again with spin–orbit coupling, so its gap with that may be too wide."], "on_the_method": {"known_error": "On compounds with a large volume per atom in our tests, it missed measured formation enthalpies by 0.06 eV per atom and volumes by 1.7% on average. Its competing phases and elements may have used any of our builds. Put on one zero, their energies agreed within 0.13 meV per atom in nine of ten, but about one magnetic run in fifty ended in another state."}}, "run_times": {"relaxation_and_ground_state": ["The learned potential PET-OMat, first guess at the structure, which DFT may not use (8 atoms): 7 s on 4 vCPUs (AMD EPYC).", "Our DFT code, r²SCAN+rVV10 single point, 2 runs (8 atoms): 22 s (32 k-points, spin-polarised) and 32 s (140 k-points) on 4 vCPUs (Intel Xeon).", "Our DFT code, r²SCAN+rVV10 relaxation (8 atoms, 32 k-points, 5 steps): 31 s on 4 vCPUs (Intel Xeon).", "Our DFT code, r²SCAN+rVV10 single point with band energies (8 atoms, 32 k-points, bands at 96 k-points): 7 s on 16 vCPUs (AMD EPYC).", "Our DFT code, r²SCAN+rVV10 single point with band energies (8 atoms, 32 k-points, bands at 21 k-points): 17 s on 4 vCPUs (Intel Xeon)."]}}